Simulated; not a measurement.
{"formula": "La2MgTiO6", "space_group": "P2_1/c", "property": "relaxed structure and ground state", "method": {"name": "LAK", "program": "VASP 6.6.1", "in_general": "The crystal is relaxed with density functional theory in VASP, a plane-wave PAW code, using LAK, a meta-GGA functional, with spin. DFT starts from a learned potential's guess (PET-MAD or PET-OMat) where that lies near the starting structure, and from the starting structure too where the guess goes far. A few collinear magnetic orders are tried wherever a moment survives, and the relaxation keeps the starting symmetry unless such an order lowers it. All this is at 0 K, for perfectly ordered crystals, without zero-point energy, spin–orbit coupling, a Hubbard U or long-range dispersion forces. VASP gives the energies, forces and stresses, and our own optimiser moves the atoms and the cell, with the stress corrected for the finite cutoff."}, "structure": {"cell": {"a": 5.597, "b": 5.623, "c": 9.7, "beta": 125.17}, "sites": [["La", "4e", 0.2558, 0.0295, 0.7496], ["Mg", "2a", 0, 0, 0], ["Ti", "2d", 0.5, 0, 0.5], ["O", "4e", 0.1798, 0.0158, 0.2568], ["O", "4e", 0.2635, 0.7094, 0.0401], ["O", "4e", 0.3326, 0.2215, 0.0413]], "relaxed_in": "LAK", "starting_structure": "a measured one from the Crystallography Open Database", "before_relaxation": {"space_group": "P2_1/c", "cell": {"a": 5.547, "b": 5.562, "c": 9.603, "beta": 125.24}, "sites": [["La", "4e", 0.2562, 0.0296, 0.7504], ["Mg", "2a", 0, 0, 0], ["Ti", "2d", 0.5, 0, 0.5], ["O", "4e", 0.1819, 0.0136, 0.2556], ["O", "4e", 0.2623, 0.7013, 0.0328], ["O", "4e", 0.3345, 0.2379, 0.0552]]}}, "values": {"volume_Å3_per_atom": 12.48, "density_g_per_cm3": 5.94, "formation_energy_eV_per_atom": -3.567, "band_gap_eV": 3.79, "least_direct_gap_eV": 3.79, "magnetic_order": "none"}, "measured": ["Measured at an unlisted temperature: a = 5.547 Å, b = 5.562 Å, c = 9.603 Å and β = 125.24° (Lee et al., Journal of Materials Science. Letters 19, 131, 2000; COD 1521493). The relaxed volume is 3.1% larger. In the measured cell, the relaxed fractional coordinates put every atom within 0.16 Å of its measured place."], "notes_on_the_results": {"notes": ["Relaxed La₂MgTiO₆: space group P2_1/c, 20 atoms in the primitive cell, 12.48 Å³ per atom, 5.94 g/cm³", "Neighbours: La has 9 O at 2.42 to 3.10 Å [1 more O at 3.21 Å]. Mg has 6 O at 2.08 Å [MgO₆ octahedron]. Ti has 6 O (2 at 1.97 and 4 at 1.98 Å) [TiO₆ octahedron]. O1 has 1 Ti at 1.98 Å, 1 Mg at 2.08 Å and 3 La (1 at 2.42, 1 at 2.60 and 1 at 3.10 Å). O2 has 1 Ti at 1.97 Å, 1 Mg at 2.08 Å and 3 La (1 at 2.46, 1 at 2.69 and 1 at 2.82 Å). O3 has 1 Ti at 1.98 Å, 1 Mg at 2.08 Å and 3 La (1 at 2.46, 1 at 2.69 and 1 at 2.82 Å). The shortest La–Mg distance is 3.30 Å, La–Ti 3.31 Å, La–La 3.92 Å and Mg–Ti 3.96 Å.", "Formation energy: −3.567 eV per atom, from double hcp La (space group P6_3/mmc, antiferromagnetic in LAK, unlike the real metal), hcp Mg (space group P6_3/mmc), ω-Ti (space group P6/mmm, ferrimagnetic in LAK, unlike the real metal; LAK puts this form 16 meV per atom lower than hcp Ti) and O₂ molecules.", "Magnetism: no moments survive from a start with parallel spins.", "Band gap (LAK): 3.79 eV, direct, at Γ."]}, "run_times": {"this_calculation": ["VASP, LAK single point (20 atoms, 24 k-points, spin-polarised, light settings): 10 min on 4 vCPUs (Intel Xeon).", "VASP, LAK single point (20 atoms, 90 k-points): 4.9 min on 16 vCPUs (AMD EPYC).", "The learned potential PET-OMat, finite-difference Hessian to precondition DFT's relaxation (20 atoms): 9 s on 4 vCPUs (AMD EPYC).", "VASP, LAK relaxation (20 atoms, 24 k-points, 3 steps): 9.2 min on 16 vCPUs (AMD EPYC).", "VASP, LAK single point with band energies (20 atoms, 36 k-points, bands at 101 k-points): 13 min on 16 vCPUs (AMD EPYC).", "Together these used 7.9 vCPU-hours."]}}